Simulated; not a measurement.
{"property": "formation energy and charge levels of a defect in a 2D semiconductor or insulator", "host": "monolayer SnSe₂ (1T)", "formula": "SnSe2", "defect": "a vacancy on a site of Sn beside an adatom of H", "symbol": "v_Sn–H_ad", "series": ["Atoms on a site of Sn, beside an adatom of H, in monolayer SnSe₂, with what is put in changing", "Monolayers with a vacancy on the site of a cation beside H as an adatom, with the host changing"], "method": "Plane-wave PAW DFT in our DFT code, on a free-standing monolayer that repeats only in its plane, with no symmetry and no vibrations. r²SCAN+rVV10 made 109 rough relaxations in a cell of 36 sites at one k-point, from different sites, remade bonds, random moves and net spins, and from the lowest neutral shapes among 120 relaxations in a learned potential. The search had no starts from the learned potential PET-MAD. In 3,051 other cases its starts gave a neutral form over 0.1 eV (4% of a typical gap) below the other first starts' in 1.0%, and such a form of another defect in 2.4%. That test covered only neutral states. r²SCAN+rVV10 relaxed the lowest few at each charge in the main cell of 108 sites at Γ, and HSE06, which has no dispersion here, relaxed the lowest few of those, and each charge's shape at the next. r²SCAN+rVV10 also tried HSE06's lowest. rev-vdW-DF2 relaxed only r²SCAN+rVV10's lowest, or failing that HSE06's. Each of these three functionals has its own lattice, which is held. Forces were brought under 0.025 eV/Å. The charges from −2 to +2 were tried. The screened hybrid is a single point on HSE06's structure. It is r²SCAN with a share of exact exchange that follows the sheet's calculated screening, from 10% at short range to 100% at long range. Spin–orbit coupling is only in the values that name it, which are single points with any moment along the normal. Each listed charge's lowest state in the main cell was tested by our DFT code's search for lower electronic states. A charged cell is corrected to a lone defect by our own form of the dielectric-slab correction (after Komsa and others, Phys. Rev. X 4, 031044), with r²SCAN+rVV10's static polarisabilities and the far atoms' potentials. VASP 6.6.1 repeated r²SCAN+rVV10's structures as single points.", "lab_check_and_known_error": "This kind missed its lab check for levels, sites and ionisation energies, and passed it for the type of doping. The levels were measured by tunnelling in Mo and W dichalcogenides on substrates, while these sheets are free, and are themselves uncertain by 0.1 to 0.35 eV. With spin–orbit shifts added, HSE06's one-electron levels missed 21 measured depths by 0.30 eV on average (14% of the gap, against a mark of 10%), mostly by being shallower, and ordered 87% of clearly different pairs rightly. Its charge transition levels missed 12 by 0.29 eV (15%), the screened hybrid's by 0.27 (14%), and both ordered only 55% rightly. HSE06 had the measured type of doping in 24 of 26 cases, and the site, shape or spin in 10 of 14, some of them measured on thicker crystals, and two hosts' ionisation energies missed by 3% on average. Before doubtful measurements were set aside those were 25 of 29, 10 of 15 and, for three hosts, 6%. No formation energy was checked against a measurement. In r²SCAN+rVV10, and mostly in Mo and W dichalcogenides, a cell about twice as large moved formation energies and levels by 0.02 eV on average (under 1% of the mean energy or gap), though a shallow carrier's can move by 0.2. In that functional VASP repeated 49 formation energies to 0.02 eV on average (0.7% of their mean size), and 99 levels to under 0.01 eV (0.3% of the gap). In 59 cases from across this kind, a search with three times the starts found an HSE06 state that was over 0.1 eV lower (4% of a typical gap) at 10 of 195 charges, by up to 0.85 eV, though at none in a Mo or W dichalcogenide.", "definitions": "A defect counts as named while its guests stay near their sites and no other atom leaves its own by most of a bond. Other defects of the same atoms, such as swaps, weren't searched in full. Charge transition levels are thermodynamic, between the lowest shapes and spins found at each charge, and include the weakly screened energy of charging a sheet in vacuum. Of the band gaps, only the screened hybrid's and G₀W₀'s have that energy too, so a level just beyond another method's edge (a negative depth) can be inside a free sheet's gap. The screened hybrid's depths can be a few tenths of an eV too large, as its gap is mostly wider than G₀W₀'s and lacks spin–orbit coupling. A substrate or a dielectric would narrow the gap, and make donors and acceptors shallower. A carrier spreads over the cell if its mean weight on the outer half of the atoms is over 60% of that on all. A charge that is only such a carrier isn't counted, and a method that doesn't hold a charge has no value for its levels. A defect that is positive at mid-gap acts as a donor, and one that is negative as an acceptor, while a neutral one may still be a deep trap. There two charges are given where a level lies within 0.1 eV, and a neutral defect's spread carrier counts as given up. The screening length is 2π times the in-plane polarisability. One-electron levels are Kohn–Sham eigenvalues above that method's valence band, aligned by the far atoms with no charge correction. They're among the ten bands on either side of the last filled one, less those that spread over the cell. Without spin or spin–orbit coupling each holds two electrons. HSE06's solid reservoirs have r²SCAN+rVV10's cells, which are scaled to its own minimum unless they hold layers, chains or molecules. In a limit that is rich in one of the host's elements, the monolayer sets the other's, and no further compound is considered. A method in which the monolayer is unstable against its elements has no such limits. Heights count from the bent sheet, and nearest atoms are in Å from the defect's middle, with z along the normal. Moments are Hirshfeld's. A small v is a vacancy.", "notes": ["In HSE06 and r²SCAN+rVV10 neutral v_Sn–H_ad is metastable, since the same atoms are lower as another defect, which is described at the end. No barrier between them was calculated, and no other neutral value is of that form.", "v_Sn–H_ad(+2) bends or strains the whole cell, so its energy depends on the cell's size."], "host_values": {"lattice_constants_Å": {"HSE06": [3.823], "r²SCAN+rVV10": [3.815], "rev-vdW-DF2": [3.848]}, "bonds_in_HSE06_Å": {"Sn–Se": [2.7]}, "band_gap_eV": {"HSE06": 1.52, "screened hybrid": 2.36, "r²SCAN+rVV10": 1.1, "rev-vdW-DF2": 0.71, "r²SCAN+rVV10 with spin–orbit coupling": 1.08, "G₀W₀ from r²SCAN, on HSE06's structure": 2.19}, "valence_band_from_the_vacuum_eV": {"HSE06": -6.58, "screened hybrid": -7.05, "r²SCAN+rVV10": -6.34, "rev-vdW-DF2": -6.17, "r²SCAN+rVV10 with spin–orbit coupling": -6.29}, "static_screening_length_in_r²SCAN+rVV10_Å": 57.8, "carriers_trapped_by_the_perfect_sheet": {"about": "In the same cells and methods, the sheet with no defect was searched for a pair of holes or of electrons that traps itself, from joined atoms and broken bonds, and in HSE06 for a single carrier, from a few distortions. A positive depth means that they are lower trapped than in the band, and a negative one that the state is metastable. No barrier to trapping was calculated, and none of this was checked against a measurement.", "states": [{"carriers": "two holes", "structure_in_HSE06": "Of the host's atoms, these have drawn together: Se–Se from 3.82 to 2.39 Å. Of the host's atoms, these have drawn apart: Se–Sn from 2.70 to 3.85 Å (×2). The sheet bends by 0.2 Å across the cell.", "transition": "(+2/0)", "above_the_valence_band_eV": {"HSE06": -0.08, "screened hybrid": 0.24, "r²SCAN+rVV10": -0.44}}]}, "formation_energy_eV_per_formula_unit": {"HSE06": -1.22, "r²SCAN+rVV10": -1.11, "rev-vdW-DF2": -0.81}}, "formation_energy_when_neutral_eV": {"caution": "Some of these results are doubtful; see the notes after them.", "from H₂ gas and α-Sn": {"HSE06": 3.02, "r²SCAN+rVV10": 3.2, "rev-vdW-DF2": 2.45, "r²SCAN+rVV10 in VASP": 3.17}, "on the two limits": "They are lower bounds, since a guest's own compounds with the host's elements may form first, which can raise them by several eV.", "Sn-rich, with H from H₂ gas": {"HSE06": 3.02, "r²SCAN+rVV10": 3.2, "rev-vdW-DF2": 2.45}, "Se-rich, with H from H₂ gas": {"HSE06": 1.8, "r²SCAN+rVV10": 2.08, "rev-vdW-DF2": 1.64}, "notes_on_the_results": {"caution": ["A carrier spreads over the cell, so this value depends on the cell's size. In r²SCAN+rVV10 it moves by +0.25 eV from Γ to the zone's boundary. At the charge 0 the same atoms were 0.5 eV lower as another defect, in HSE06, which isn't counted."]}}, "energy_to_part_it_into_its_two_neutral_defects_eV": {"HSE06": 1.1, "r²SCAN+rVV10": 1.1, "rev-vdW-DF2": 1.04}, "charge_with_the_Fermi_level_at_mid_gap": {"HSE06": "+1", "screened hybrid": "+1", "r²SCAN+rVV10": "+1", "rev-vdW-DF2": "+1"}, "charges_stable_within_the_gap": {"HSE06": [1, 0], "screened hybrid": [1, 0, -1]}, "charge_transition_levels": [{"transition": "(+2/+1)", "caution": "Some of these results are doubtful; see the notes after them.", "from_the_vacuum_eV": {"HSE06": -7.08, "screened hybrid": -7.18, "r²SCAN+rVV10": -7.09, "rev-vdW-DF2": -6.94, "r²SCAN+rVV10 with spin–orbit coupling": -7.08, "r²SCAN+rVV10 in VASP": -7.09}, "above_the_valence_band_eV": {"HSE06": -0.5, "screened hybrid": -0.14, "r²SCAN+rVV10": -0.75, "rev-vdW-DF2": -0.77, "r²SCAN+rVV10 with spin–orbit coupling": -0.78}, "below_the_conduction_band_eV": {"HSE06": 2.02, "screened hybrid": 2.5, "r²SCAN+rVV10": 1.86, "rev-vdW-DF2": 1.48, "r²SCAN+rVV10 with spin–orbit coupling": 1.86}, "notes_on_the_results": {"caution": ["In HSE06 and the screened hybrid the perfect sheet's own level for trapped holes is deeper than this one or within 0.2 eV of it, so in this step the defect holds them little better, if at all. At the charge +2 the same atoms were 0.4 eV lower as another defect, in HSE06, which isn't counted."]}}, {"transition": "(+1/0)", "caution": "Some of these results are doubtful; see the notes after them.", "from_the_vacuum_eV": {"HSE06": -5.41, "screened hybrid": -5.43, "r²SCAN+rVV10": -5.56, "rev-vdW-DF2": -5.77, "r²SCAN+rVV10 with spin–orbit coupling": -5.55, "r²SCAN+rVV10 in VASP": -5.57}, "above_the_valence_band_eV": {"HSE06": 1.17, "screened hybrid": 1.61, "r²SCAN+rVV10": 0.78, "rev-vdW-DF2": 0.4, "r²SCAN+rVV10 with spin–orbit coupling": 0.75}, "below_the_conduction_band_eV": {"HSE06": 0.35, "screened hybrid": 0.75, "r²SCAN+rVV10": 0.33, "rev-vdW-DF2": 0.31, "r²SCAN+rVV10 with spin–orbit coupling": 0.33}, "notes_on_the_results": {"caution": ["A carrier spreads over the cell, so this is a shallow, band-like level whose depth is mostly set by the cell's size, above all in the screened hybrid. In r²SCAN+rVV10 it moves by +0.17 eV from Γ to the zone's boundary. At the charge 0 the same atoms were 0.5 eV lower as another defect, in HSE06, which isn't counted."]}}, {"transition": "(0/-1)", "caution": "Some of these results are doubtful; see the notes after them.", "from_the_vacuum_eV": {"HSE06": -4.87, "screened hybrid": -5.04, "r²SCAN+rVV10": -4.89, "rev-vdW-DF2": -4.71, "r²SCAN+rVV10 with spin–orbit coupling": -4.9, "r²SCAN+rVV10 in VASP": -4.89}, "above_the_valence_band_eV": {"HSE06": 1.71, "screened hybrid": 2.01, "r²SCAN+rVV10": 1.45, "rev-vdW-DF2": 1.47, "r²SCAN+rVV10 with spin–orbit coupling": 1.39}, "below_the_conduction_band_eV": {"HSE06": -0.18, "screened hybrid": 0.35, "r²SCAN+rVV10": -0.34, "rev-vdW-DF2": -0.75, "r²SCAN+rVV10 with spin–orbit coupling": -0.31}, "notes_on_the_results": {"caution": ["A carrier spreads over the cell at one of the two charges, so this value depends on the cell's size. In r²SCAN+rVV10 it moves by -0.19 eV from Γ to the zone's boundary. At the charge -1 the carrier is lower when spread over the cell in HSE06, where a higher state that holds it is counted. At the charge 0 the same atoms were 0.5 eV lower as another defect, in HSE06, which isn't counted."]}}, {"transition": "(-1/-2)", "caution": "Some of these results are doubtful; see the notes after them.", "from_the_vacuum_eV": {"HSE06": -4.35, "screened hybrid": -4.55, "r²SCAN+rVV10": -4.59, "rev-vdW-DF2": -4.47, "r²SCAN+rVV10 with spin–orbit coupling": -4.59, "r²SCAN+rVV10 in VASP": -4.6}, "above_the_valence_band_eV": {"HSE06": 2.23, "screened hybrid": 2.5, "r²SCAN+rVV10": 1.74, "rev-vdW-DF2": 1.71, "r²SCAN+rVV10 with spin–orbit coupling": 1.7}, "below_the_conduction_band_eV": {"HSE06": -0.71, "screened hybrid": -0.14, "r²SCAN+rVV10": -0.64, "rev-vdW-DF2": -0.99, "r²SCAN+rVV10 with spin–orbit coupling": -0.63}, "notes_on_the_results": {"caution": ["At the charge -1 the carrier is lower when spread over the cell in HSE06, where a higher state that holds it is counted."]}}], "agreement_of_the_methods": "HSE06, r²SCAN+rVV10 and rev-vdW-DF2 agree on the sign of the formation energy from the elements, and span 0.75 eV, or 23% of the largest. HSE06, screened hybrid, r²SCAN+rVV10 and rev-vdW-DF2 agree on its charge at mid-gap. From the vacuum, the 4 functionals' (+2/+1) levels span 0.24 eV, or 16% of HSE06's gap. From the vacuum, the 4 functionals' (+1/0) levels span 0.36 eV, or 24% of HSE06's gap. From the vacuum, the 4 functionals' (0/-1) levels span 0.33 eV, or 22% of HSE06's gap. From the vacuum, the 4 functionals' (-1/-2) levels span 0.24 eV, or 16% of HSE06's gap.", "states": [{"charge": 2, "method": "HSE06", "net_spin_μB": 1, "structure": "One H lies 1.09 Å beyond the sheet's outer plane of atoms, leaning from its nearest atom, with 1 Se at 1.47 Å. A site of Sn is empty, and around it Se–Se is 2.34 (×2), 2.93, 3.22, 3.60 (×2), 3.77 (×2), 3.83 (×2), 3.94 and 3.96 Å, against 3.83 Å in the perfect sheet. Of the host's atoms, these have drawn together: Se–Se from 3.83 to 2.34 Å (×2). Of the host's atoms, these have drawn apart: Se–Sn from 2.70 to 3.30 Å and Se–Sn from 2.70 to 3.32 Å. The sheet bends by 0.6 Å across the cell.", "largest_moments_μB": ["Se 0.33", "Se 0.33", "Se 0.07", "Se 0.07"], "Bader_charges_e": ["H -0.04"], "one_electron_levels_in_the_gap_eV": {"HSE06": ["0.21: up, filled, 92% on Se, 8% on Sn", "1.25: down, empty, 88% on Se, 12% on Sn"], "r²SCAN+rVV10 with spin–orbit coupling": ["0.04 (×2): filled", "0.14: filled", "0.58: empty"]}, "charge_correction_eV": 2.21, "nearest_atoms": ["H -1.61 -0.94 3.01", "Se -0.49 -0.28 2.30", "Se 0.05 1.73 -0.84", "Se 1.52 -0.80 -0.86", "Se 2.86 -0.20 0.96", "Se 1.24 2.58 0.98", "Se -2.28 -3.59 1.89", "Se -4.26 -0.17 1.90", "Sn -0.34 -2.41 0.51", "Sn -2.26 0.92 0.53", "Se 3.65 2.12 -2.12", "Sn 5.47 1.03 -0.64", "Sn 3.62 4.24 -0.63", "Sn -4.16 -2.39 0.29", "Sn 3.71 -2.61 0.28", "Sn -0.41 4.53 0.33", "Se -2.13 -1.22 -1.11"], "next_states_found": [{"higher_by_eV": {"HSE06": 0.04}, "net_spin_μB": 1, "structure": "One H lies 1.86 Å along the normal and 1.24 Å sideways from a site of Sn, with 1 Se at 1.47 Å. From it, that site's other neighbours are 5 Se at 2.70 (×2), 3.35 (×2) and 5.62 Å. Around a taken site of Sn, Se–Se has closed from 3.82 to 2.92 Å and Se–Se has closed from 3.82 to 3.23 Å. Of the host's atoms, these have drawn together: Se–Se from 3.83 to 2.34 Å (×2). Of the host's atoms, these have drawn apart: Se–Sn from 2.70 to 3.27 Å (×2). The sheet bends by 0.6 Å across the cell."}]}, {"charge": 1, "method": "HSE06", "net_spin_μB": 0, "structure": "One Se lies 0.71 Å along the normal and 0.67 Å sideways from a site of Sn, with 2 Se at 2.36 Å. From it, that site's other neighbours are 3 Se at 3.20, 3.23 and 3.55 Å. One H lies 1.05 Å beyond the sheet's outer plane of atoms, leaning from its nearest atom, with 1 Se at 1.47 Å. A site of Se is empty, and around it Sn–Sn is 4.33 Å, against 3.82 Å in the perfect sheet. The two sites are 2.70 Å apart. The sheet bends by 0.1 Å across the cell.", "Bader_charges_e": ["Se +0.05", "H -0.05"], "one_electron_levels_in_the_gap_eV": {"HSE06": ["0.06: filled, 92% on Se, 8% on Sn", "0.16: filled, 92% on Se, 7% on Sn"], "r²SCAN+rVV10 with spin–orbit coupling": ["0.04 (×2): filled", "0.23 (×2): filled"]}, "charge_correction_eV": 0.56, "nearest_atoms": ["Se 1.39 0.12 0.78", "H -2.23 -2.05 2.67", "Se -1.20 -1.45 1.82", "Se 2.52 0.67 -1.21", "Se 2.94 -1.36 1.77", "Se -1.00 0.83 -1.28", "Se 0.82 -2.57 -1.46", "Se -2.99 -4.71 1.56", "Se -4.93 -1.36 1.58", "Sn -1.35 3.10 -0.23", "Sn 2.98 3.15 -0.29", "Sn -2.99 -0.24 0.08", "Sn -1.03 -3.61 0.03", "Sn 4.85 -0.30 0.12", "Se -1.04 5.11 1.45", "Se 2.77 5.14 1.44", "Sn 2.67 -3.58 0.03", "Se 4.64 2.00 1.49", "Se 0.85 4.06 -1.59", "Se -3.05 2.02 1.58", "Sn -4.88 -3.58 0.00"], "next_states_found": [{"higher_by_eV": {"HSE06": 0.31}, "net_spin_μB": 0, "structure": "One H lies 1.13 Å beyond the sheet's outer plane of atoms, leaning from its nearest atom, with 1 Se at 1.47 Å. A site of Sn is empty, and around it Se–Se is 2.40 (×2), 3.39, 3.44, 3.67 (×2), 3.83 (×4) and 3.94 (×2) Å, against 3.83 Å in the perfect sheet. Of the host's atoms, these have drawn together: Se–Se from 3.83 to 2.40 Å (×2). The sheet bends by 0.5 Å across the cell."}]}, {"charge": 0, "method": "HSE06", "net_spin_μB": 1, "structure": "One Se lies 0.70 Å along the normal and 0.65 Å sideways from a site of Sn, with 2 Se at 2.36 Å. From it, that site's other neighbours are 3 Se at 3.18, 3.22 and 3.54 Å. One H lies 1.03 Å beyond the sheet's outer plane of atoms, leaning from its nearest atom, with 1 Se at 1.47 Å. A site of Se is empty, and around it Sn–Sn is 4.32 Å, against 3.82 Å in the perfect sheet. The two sites are 2.71 Å apart.", "Bader_charges_e": ["Se +0.05", "H -0.06"], "electrons_spread_over_the_cell": 1, "one_electron_levels_in_the_gap_eV": {"HSE06": ["0.06: up, filled, 92% on Se, 8% on Sn", "0.15: up, filled, 92% on Se, 7% on Sn", "0.07: down, filled, 92% on Se, 8% on Sn", "0.16: down, filled, 92% on Se, 7% on Sn"], "r²SCAN+rVV10 with spin–orbit coupling": ["0.05 (×2): filled", "0.21 (×2): filled"]}, "nearest_atoms": ["Se 1.39 0.11 0.77", "H -2.24 -2.06 2.64", "Se -1.19 -1.44 1.81", "Se 2.51 0.68 -1.23", "Se 2.92 -1.37 1.77", "Se -0.98 0.83 -1.29", "Se 0.82 -2.56 -1.48", "Se -2.98 -4.69 1.55", "Se -4.94 -1.35 1.58", "Sn -1.34 3.12 -0.24", "Sn 2.99 3.16 -0.28", "Sn -2.99 -0.22 0.07", "Sn -1.02 -3.59 0.02", "Sn 4.85 -0.28 0.10", "Se -1.05 5.12 1.46", "Se 2.79 5.15 1.45", "Sn 2.68 -3.56 0.02", "Se 0.85 4.05 -1.60", "Se 4.65 2.04 1.50", "Se -3.03 2.04 1.58", "Sn -4.88 -3.57 0.00", "Se 0.83 -4.71 1.64"], "next_states_found": [{"higher_by_eV": {"HSE06": 0.26}, "net_spin_μB": 1, "structure": "One H lies 1.07 Å beyond the sheet's outer plane of atoms, leaning from its nearest atom, with 1 Se at 1.47 Å. A site of Sn is empty, and around it Se–Se is 2.24, 3.49, 3.79 (×2), 3.81 (×2), 3.88 (×2) and 3.91 (×4) Å, against 3.83 Å in the perfect sheet. Of the host's atoms, these have drawn together: Se–Se from 3.82 to 2.24 Å. Of the host's atoms, these have drawn apart: Se–Sn from 2.70 to 3.81 Å and Se–Sn from 2.70 to 3.82 Å. The sheet bends by 0.2 Å across the cell."}]}, {"charge": -1, "method": "HSE06", "net_spin_μB": 0, "structure": "One Se lies 0.17 Å outwards and 1.22 Å sideways from a site of Se, with 1 Se at 2.34 Å and 1 Sn at 2.77 Å. From it, that site's other neighbours are 1 Sn at 4.09 Å. One H lies 0.95 Å beyond the sheet's outer plane of atoms, leaning from its nearest atom, with 1 Se at 1.47 Å. A site of Sn is empty, and around it Se–Se is 3.68, 3.83, 3.90, 3.95, 4.11 (×2) and 4.12 (×2) Å, against 3.83 Å in the perfect sheet. The two sites are 2.70 Å apart.", "Bader_charges_e": ["Se -0.33", "H -0.07"], "one_electron_levels_in_the_gap_eV": {"HSE06": ["0.13: filled, 91% on Se, 9% on Sn", "0.21: filled, 92% on Se, 8% on Sn", "0.40: filled, 93% on Se, 7% on Sn", "0.59: filled, 94% on Se, 6% on Sn"], "r²SCAN+rVV10 with spin–orbit coupling": ["0.08 (×2): filled", "0.24 (×2): filled", "0.42 (×2): filled", "0.61 (×2): filled"]}, "charge_correction_eV": 0.56, "nearest_atoms": ["Se 1.34 0.72 1.65", "H -3.13 -1.06 2.47", "Se -2.05 -0.46 1.66", "Se 0.36 2.85 1.61", "Se -0.09 -1.43 -1.48", "Sn 3.53 0.95 -0.03", "Se -2.00 1.72 -1.57", "Se -5.80 -0.39 1.49", "Se -3.87 -3.72 1.47", "Sn 1.73 -2.81 -0.37", "Se 2.08 2.06 -1.85", "Sn -3.86 0.73 -0.08", "Sn -1.94 -2.60 -0.09", "Se 3.92 3.14 1.49", "Sn -1.89 3.83 -0.11", "Se 5.47 -0.29 1.54", "Se 3.58 -3.63 1.45", "Se 3.65 -1.38 -1.52", "Se -0.04 -3.75 1.46", "Sn 1.97 4.06 -0.24", "Sn -5.80 -2.59 -0.06", "Se -3.85 2.88 1.56", "Se -3.90 -1.51 -1.61"], "next_states_found": [{"higher_by_eV": {"HSE06": 0.44}, "net_spin_μB": 2, "structure": "One H lies 1.06 Å beyond the sheet's outer plane of atoms, leaning from its nearest atom, with 1 Se at 1.47 Å. A site of Sn is empty, and around it Se–Se is 3.19 (×2), 3.56, 3.72, 3.84 (×2), 3.87 (×2), 3.96 (×2) and 4.01 (×2) Å, against 3.83 Å in the perfect sheet. The sheet bends by 0.3 Å across the cell."}, {"higher_by_eV": {"HSE06": 0.51}, "net_spin_μB": 2, "structure": "One H lies 0.93 Å beyond the sheet's outer plane of atoms, leaning from its nearest atom, with 1 Se at 1.47 Å. A site of Sn is empty, and around it Se–Se is 3.33, 3.35, 3.75 (×2), 3.80, 3.83 (×2), 3.91 (×2), 3.98 (×2) and 4.00 Å, against 3.83 Å in the perfect sheet. The sheet bends by 0.2 Å across the cell."}]}, {"charge": -2, "method": "HSE06", "net_spin_μB": 1, "structure": "One H lies 0.95 Å beyond the sheet's outer plane of atoms, leaning from its nearest atom, with 1 Se at 1.47 Å. A site of Sn is empty, and around it Se–Se is 3.82, 3.87, 3.90 (×2), 3.93 (×3), 3.94, 4.04 (×2) and 4.08 (×2) Å, against 3.83 Å in the perfect sheet.", "largest_moments_μB": ["Se 0.42", "Se 0.32", "Se 0.05"], "Bader_charges_e": ["H -0.08"], "one_electron_levels_in_the_gap_eV": {"HSE06": ["0.11: up, filled, 92% on Se, 8% on Sn", "0.43: up, filled, 94% on Se, 6% on Sn", "0.47: up, filled, 94% on Se, 6% on Sn", "0.07: down, filled, 91% on Se, 9% on Sn", "0.42 (×2): down, filled, 92% on Se, 7% on Sn", "0.56: down, filled, 95% on Se, 5% on Sn", "1.10: down, empty, 94% on Se, 6% on Sn"], "r²SCAN+rVV10 with spin–orbit coupling": ["0.04 (×2): filled", "0.12: filled", "0.19: filled", "0.37: filled", "0.44 (×2): filled", "0.55: filled", "0.60: filled", "0.77: empty"]}, "charge_correction_eV": 2.2, "nearest_atoms": ["H -1.49 -0.86 2.48", "Se -0.45 -0.26 1.63", "Se 3.48 -0.20 1.54", "Se 1.57 3.11 1.56", "Se 1.44 -1.40 -1.58", "Se -0.50 1.96 -1.59", "Se -2.32 -3.55 1.49", "Se -4.23 -0.23 1.49", "Se 3.58 2.07 -1.79", "Sn -0.37 -2.44 -0.08", "Sn -2.30 0.91 -0.08", "Sn -0.34 4.02 -0.03", "Sn 3.31 -2.32 -0.05", "Sn 3.38 4.04 -0.13", "Sn 5.20 0.91 -0.15", "Sn -4.23 -2.44 -0.06", "Se -2.36 3.05 1.57", "Se 1.47 -3.57 1.56"]}], "lowest_neutral_shapes_of_the_search": [{"method": "r²SCAN+rVV10, roughly, in the small cell", "above_the_lowest_eV": 0.0, "net_spin_μB": 1, "structure": "One H lies 1.09 Å beyond the sheet's outer plane of atoms, leaning from its nearest atom, with 1 Se at 1.47 Å. A site of Sn is empty, and around it Se–Se is 2.26, 3.44, 3.70, 3.72, 3.76, 3.78, 3.80 (×2), 3.83 (×2), 3.85 and 3.88 Å, against 3.82 and 3.85 Å in the perfect sheet. Of the host's atoms, these have drawn together: Se–Se from 3.82 to 2.26 Å. Of the host's atoms, these have drawn apart: Se–Sn from 2.71 to 3.73 Å and Se–Sn from 2.71 to 3.76 Å. The sheet bends by 0.2 Å across the cell."}, {"method": "r²SCAN+rVV10, roughly, in the small cell", "above_the_lowest_eV": 0.01, "net_spin_μB": 1, "structure": "One H lies 1.52 Å along the normal and 1.13 Å sideways from a site of Sn, with 1 Se at 1.47 Å. From it, that site's other neighbours are 5 Se at 2.70, 2.74, 3.22, 3.28 and 4.90 Å. Of the host's atoms, these have drawn together: Se–Se from 3.82 to 2.27 Å. Of the host's atoms, these have drawn apart: Se–Sn from 2.71 to 3.75 Å and Se–Sn from 2.71 to 3.78 Å. The sheet bends by 0.2 Å across the cell."}, {"method": "r²SCAN+rVV10, roughly, in the small cell", "above_the_lowest_eV": 0.06, "net_spin_μB": 1, "structure": "One Se lies 0.86 Å along the normal and 0.58 Å sideways from a site of Sn, with 1 Se at 2.34 Å. From it, that site's other neighbours are 4 Se at 2.88, 3.17 (×2) and 3.55 Å. One H lies 0.94 Å beyond the sheet's outer plane of atoms, leaning from its nearest atom, with 1 Se at 1.48 Å. A site of Se is empty, and around it Sn–Sn is 4.22 Å, against 3.82 Å in the perfect sheet. The two sites are 2.71 Å apart."}, {"method": "r²SCAN+rVV10, roughly, in the small cell", "above_the_lowest_eV": 0.72, "net_spin_μB": 1, "structure": "One H lies 1.46 Å along the normal and 1.07 Å sideways from a site of Sn, with 1 Se at 1.48 Å. From it, that site's other neighbours are 5 Se at 2.77, 2.79, 3.22, 3.38 and 4.70 Å. Around a taken site of Sn, Se–Se has closed from 3.85 to 3.28 Å and Se–Se has closed from 3.85 to 3.33 Å."}], "the_same_neutral_atoms_as_another_defect": {"lower_by_eV": {"HSE06": 0.46, "r²SCAN+rVV10": 0.55}, "method": "HSE06", "net_spin_μB": 1, "structure": "One Se lies 0.47 Å along the normal from a site of Sn, with 2 Se at 2.45 Å. From it, that site's other neighbours are 3 Se at 2.91 (×2) and 3.15 Å. One H lies 0.86 Å beyond the sheet's outer plane of atoms, leaning from its nearest atom, with 1 Se at 1.48 Å. A site of Se is empty, and around it Sn–Sn is 4.29 Å, against 3.82 Å in the perfect sheet. The two sites are 2.70 Å apart. The sheet bends by 0.2 Å across the cell."}, "run_times": ["r²SCAN+rVV10 single point in our DFT code (36 atoms): 18 s on 4 vCPUs (AMD EPYC).", "r²SCAN+rVV10 rough relaxations of the search, up to eight in turn, in our DFT code, 22 runs (36 atoms): 51 to 2,051 s each on 4 vCPUs (AMD EPYC 9755).", "relaxations with a learned potential, and not DFT (36 atoms): 12 s on one shared H100.", "r²SCAN+rVV10 single point in our DFT code, 7 runs (108 atoms): 64 to 313 s each on 16 vCPUs (AMD EPYC, AMD EPYC 9755, Intel Xeon 6975P-C).", "r²SCAN+rVV10 relaxation in our DFT code, 20 runs (108 atoms): 244 to 1,088 s each on 16 vCPUs (AMD EPYC 9755, Intel Xeon 6975P-C).", "HSE06 single point in our DFT code (108 atoms): 17 s on one H200.", "HSE06 relaxation in our DFT code, 17 runs (108 atoms): 19 to 54 s each on one H100.", "r²SCAN+rVV10 search for a lower electronic state in our DFT code, 7 runs (108 atoms): 472 to 777 s each on 16 vCPUs (AMD EPYC 9755).", "HSE06 search for a lower electronic state in our DFT code, 7 runs (108 atoms): 47 to 66 s each on one H100.", "screened hybrid single point in our DFT code (108 atoms): 58 s on one H200.", "screened hybrid single point with a search for a lower electronic state in our DFT code, 5 runs (108 atoms): 70 to 187 s each on one H100.", "rev-vdW-DF2 single point in our DFT code (108 atoms): 41 s on 16 vCPUs (AMD EPYC).", "rev-vdW-DF2 relaxation with a search for a lower electronic state in our DFT code, 5 runs (108 atoms): 276 to 848 s each on 16 vCPUs (AMD EPYC 9755).", "r²SCAN+rVV10 spin–orbit single point in our DFT code (108 atoms): 20 s on one H200.", "r²SCAN+rVV10 spin–orbit single point with a search for a lower electronic state in our DFT code, 5 runs (108 atoms): 15 to 56 s each on one H100."]}